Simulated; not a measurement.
{"formula": "Hf2(CN2)N2", "space_group": "P-3m1", "property": "self-trapping of a carrier as a small polaron", "of": {"carrier": "electron"}, "method": {"name": "r²SCAN supercell at one k-point, searched from several distortions in PBEsol, with the carrier's self-interaction avoided by taking its energy from an orbital of the distorted, neutral cell and its forces from a run with a twentieth of it", "program": "VASP 6.6.1, with our DFT code for the permittivities", "known_error": "In 34 cases in oxides and halides, of which only three were free holes, it agreed with measurement on whether a carrier traps itself."}, "notes": ["A starting distortion around a single atom was calculated for Hf, and for no other element.", "The values leave out spin–orbit coupling.", "The remaining notes are on the crystal's structure and ground state.", "The gap in r²SCAN is typically 20 to 30% too narrow, by our tests."], "values": {"trapping_energy_eV": 0.0}, "structure": {"cell": {"a": 3.515, "c": 8.04}, "sites": [["Hf", "2d", "1/3", "2/3", 0.3358], ["C", "1a", 0, 0, 0], ["N", "2c", 0, 0, 0.1524], ["N", "2d", "1/3", "2/3", 0.6057]], "relaxed_in": "r²SCAN", "starting_structure": "a calculated one, made by putting other elements into a structure from the Materials Project or the Crystallography Open Database and relaxing it with the learned potential PET-OMat"}, "ground_state": {"method": "r²SCAN", "program": "our DFT code", "energy_above_hull_meV_per_atom": 0, "magnetic_order": "none"}, "notes_on_the_results": {"notes": ["The supercell has 63 atoms, and its images lie 10.1 Å apart. In that cell, at one mean-value k-point, away from Γ, VASP relaxed two starting distortions with PBEsol, in which none bound the electron, and then the likeliest of them with r²SCAN. In r²SCAN, at that k-point, the undistorted cell's lowest empty orbital is 83% on Hf and 17% on N, counting only what lies within spheres about the atoms, which would miss much of it if it is s-like.", "No self-trapped electron was found. From the likeliest starting structure it spread too far to count as localised in both functionals, even when the forces that it exerts on the atoms were artificially increased. So the trapping energy is given as 0. A large polaron, wider than the cell, isn't ruled out."]}, "run_times": {"this_property": ["Our DFT code, r²SCAN single point (7 atoms, 144 k-points): 6 s on 4 vCPUs (AMD EPYC).", "Our DFT code, r²SCAN DFPT Γ-point phonons, permittivity and Born charges with their ground state (7 atoms, 144 k-points, further k-points of its own for the field's response): 16 s on 16 vCPUs (AMD EPYC).", "pydefect, finite-size charge corrections: 3 s on 4 vCPUs (AMD EPYC)."]}}